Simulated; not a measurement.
{"formula": "Tl2WCl8", "space_group": "C2/m", "property": "effective masses", "method": {"name": "r²SCAN+rVV10 without spin–orbit coupling or phonons, as the bare bands' conductivity masses, averaged over each edge's carriers at 300 K", "program": "The DFT code and BoltzTraP2 26.3.1", "known_error": "Our tests don't cover masses that fail their checks, or that are from a gap under 0.1 eV."}, "notes": ["The remaining notes are on the crystal's structure and ground state.", "The ground state's two gaps alone don't show whether spin–orbit coupling has inverted the bands."], "caution": "Some of these results are doubtful; see the notes after them.", "structure": {"cell": {"a": 11.86, "b": 9.603, "c": 6.004, "beta": 99.8}, "sites": [["Tl", "4i", 0.3672, 0, 0.2028], ["W", "2a", 0, 0, 0], ["Cl", "4i", 0.1114, 0, 0.3506], ["Cl", "4i", 0.3917, 0, 0.7139], ["Cl", "8j", 0.1176, 0.1674, 0.8868]], "relaxed_in": "r²SCAN+rVV10", "starting_structure": "a calculated one from the Alexandria database"}, "values": {"electron_mass_mₑ": null, "hole_mass_mₑ": null}, "ground_state": {"method": "r²SCAN+rVV10", "program": "dft", "energy_above_hull_meV_per_atom": 93, "magnetic_order": "none"}, "notes_on_the_results": {"notes": ["Carrier masses, by BoltzTraP2 on the DFT code's bands in r²SCAN+rVV10 without spin–orbit coupling, whose gap is 0.09 eV. They are averaged over the carriers in all of a band edge's valleys at 300 K, with one relaxation time. Below, k is in the reciprocal axes of the conventional cell. The figures in these notes are only a guide, and aren't given as values.", "Electrons, whose edge lies at the zone-boundary point k = (0, 0, 0.5): 1.63 mₑ along c, 12.2 normal to the bc plane and 15.8 along b, with a harmonic mean of 3.96. Their density-of-states mass, with all bands and valleys, is 7.20 mₑ. At the edge's own wavevector, the next band lies 0.16 eV higher. Among the states within 0.1 eV of the edge, that vertical distance falls to about 0.02 eV.", "Holes, whose edge lies at the zone-boundary point k = (0, 0, 0.5): 0.33 mₑ along c, 2.28 normal to the bc plane and 4.09 along b, with a harmonic mean of 0.80. Their density-of-states mass, with all bands and valleys, is 2.18 mₑ. At the edge's own wavevector, the next band lies 0.23 eV lower. Among the states within 0.1 eV of the edge, that vertical distance falls to about 0.11 eV.", "With a gap under 0.1 eV the masses are unsure, since a slight error in the levels could close it, or change a light mass greatly.", "The remaining notes are on the crystal's structure and ground state.", "In r²SCAN+rVV10, a gap as narrow as this crystal's is often half the real one, or less."]}, "run_times": {"this_property": ["r²SCAN+rVV10 single point with band energies, 6 runs (11 atoms, 147 k-points): from 5 s (bands at 55 k-points) to 18 s (bands at 320 k-points) on 16 vCPUs, summing to 56 s.", "BoltzTraP2, band interpolation and Boltzmann transport (11 atoms, 5 bands, 722 irreducible k-points): 30 s on 4 vCPUs (AMD EPYC).", "Together these used 17 vCPU-minutes."]}}